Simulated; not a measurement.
{"series": "Ions by the loss of Me from MMe2, in the gas", "what_changes": "the central atom, M", "about": "These values are gathered from the members' own records, and the series may have further members that aren't given here. A pair of members is compared in the methods that have both. The methods disagree on it if two put it in opposite orders, each by more than any stated margin, and it's otherwise too close to tell if one is within that margin. Signs are counted likewise. A percentage is null where the mean size is within the margin. Agreement between methods doesn't show that they're right.", "quantities": [{"quantity": "the threshold at 0 K of dissociative attachment, with the electron on what is lost, in eV", "methods_and_checks": ["A threshold is the least energy that an electron has to bring for the parts at rest, with no barrier or resonance calculated, and a negative one means that the step gives out energy. Single points in PySCF, in a triple-zeta basis with diffuse functions (quadruple zeta for CCSD(T)), on ωB97X-D3(BJ) structures, with a shared spin–orbit shift and, unless the value is vertical, zero-point energy. A member may never have been made. Each ion has the lowest form that any start reached. Other isomers weren't searched for, and may lie lower. Thresholds of attachment aren't checked against measurements."], "members": [{"member": "e⁻ + BeMe2 → BeMe + CH3⁻", "ωB97M-V": 4.09, "PBE0-D3(BJ)": 3.92, "r²SCAN-D4": 3.81, "B2GP-PLYP-D3(BJ)": 3.93, "CCSD(T)": 3.95}, {"member": "e⁻ + MgMe2 → MgMe + CH3⁻", "ωB97M-V": 2.76, "PBE0-D3(BJ)": 2.63, "r²SCAN-D4": 2.57, "B2GP-PLYP-D3(BJ)": 2.69, "CCSD(T)": 2.7}, {"member": "e⁻ + CaMe2 → CaMe + CH3⁻", "ωB97M-V": 2.21, "PBE0-D3(BJ)": 2.07, "r²SCAN-D4": 2.05, "B2GP-PLYP-D3(BJ)": 2.06, "CCSD(T)": 2.14}, {"member": "e⁻ + SrMe2 → SrMe + CH3⁻", "ωB97M-V": 2.05, "PBE0-D3(BJ)": 1.96, "r²SCAN-D4": 1.93, "B2GP-PLYP-D3(BJ)": 1.92, "CCSD(T)": 1.91}, {"member": "e⁻ + BaMe2 → BaMe + CH3⁻", "ωB97M-V": 2.1, "PBE0-D3(BJ)": 2.04, "r²SCAN-D4": 2.03, "B2GP-PLYP-D3(BJ)": 1.96, "CCSD(T)": 1.95}, {"member": "e⁻ + ScMe2 → ScMe + CH3⁻", "note": "In ωB97M-V, ScMe is a mixture of spins (⟨S²⟩ is 0.18, against 0.00 for a pure singlet), and no energy is corrected for that.", "ωB97M-V": 2.48, "PBE0-D3(BJ)": 2.72, "r²SCAN-D4": 2.69, "B2GP-PLYP-D3(BJ)": 2.61, "CCSD(T)": 2.45}, {"member": "e⁻ + YMe2 → YMe + CH3⁻", "ωB97M-V": 2.27, "PBE0-D3(BJ)": 2.61, "r²SCAN-D4": 2.76, "B2GP-PLYP-D3(BJ)": 2.37, "CCSD(T)": 2.19}, {"member": "e⁻ + LaMe2 → LaMe + CH3⁻", "ωB97M-V": 2.46, "PBE0-D3(BJ)": 2.62, "r²SCAN-D4": 2.54, "B2GP-PLYP-D3(BJ)": 2.55, "CCSD(T)": 2.34}, {"member": "e⁻ + LuMe2 → LuMe + CH3⁻", "ωB97M-V": 2.0, "PBE0-D3(BJ)": 2.27, "r²SCAN-D4": 2.45, "B2GP-PLYP-D3(BJ)": 2.05, "CCSD(T)": 1.91}, {"member": "e⁻ + TiMe2 → TiMe + CH3⁻", "ωB97M-V": 2.66, "PBE0-D3(BJ)": 2.67, "r²SCAN-D4": 2.67, "B2GP-PLYP-D3(BJ)": 2.71, "CCSD(T)": 2.75}, {"member": "e⁻ + ZrMe2 → ZrMe + CH3⁻", "note": "The methods disagree on the spin of ZrMe: the quartet is lower in PBE0-D3(BJ) and r²SCAN-D4, by up to 0.15 eV. The relaxed ZrMe is taken as the doublet in every method. The singlet of ZrMe2 lies too close to its triplet to be sure of its spin. Its own record has more doubts.", "ωB97M-V": 2.87, "PBE0-D3(BJ)": 3.14, "r²SCAN-D4": 3.07, "B2GP-PLYP-D3(BJ)": 3.02, "CCSD(T)": 2.79}, {"member": "e⁻ + HfMe2 → HfMe + CH3⁻", "ωB97M-V": 2.98, "PBE0-D3(BJ)": 3.14, "r²SCAN-D4": 3.14, "B2GP-PLYP-D3(BJ)": 3.07, "CCSD(T)": 2.99}, {"member": "e⁻ + VMe2 → VMe + CH3⁻", "ωB97M-V": 2.41, "PBE0-D3(BJ)": 2.42, "r²SCAN-D4": 2.41, "B2GP-PLYP-D3(BJ)": 2.44, "CCSD(T)": 2.49}, {"member": "e⁻ + NbMe2 → NbMe + CH3⁻", "ωB97M-V": 2.77, "PBE0-D3(BJ)": 2.8, "r²SCAN-D4": 2.75, "B2GP-PLYP-D3(BJ)": 2.86, "CCSD(T)": 2.78}, {"member": "e⁻ + TaMe2 → TaMe + CH3⁻", "note": "In the reference determinant of CCSD(T), TaMe2 is a mixture of spins (⟨S²⟩ is 1.10, against 0.75 for a pure doublet), which makes CCSD(T) and B2GP-PLYP-D3(BJ) less sure.", "ωB97M-V": 3.0, "PBE0-D3(BJ)": 3.21, "r²SCAN-D4": 3.36, "B2GP-PLYP-D3(BJ)": 3.07, "CCSD(T)": 2.91}, {"member": "e⁻ + CrMe2 → CrMe + CH3⁻", "ωB97M-V": 2.01, "PBE0-D3(BJ)": 2.01, "r²SCAN-D4": 2.06, "B2GP-PLYP-D3(BJ)": 1.98, "CCSD(T)": 2.04}, {"member": "e⁻ + MoMe2 → MoMe + CH3⁻", "ωB97M-V": 2.3, "PBE0-D3(BJ)": 2.36, "r²SCAN-D4": 2.33, "B2GP-PLYP-D3(BJ)": 2.37, "CCSD(T)": 2.25}, {"member": "e⁻ + MnMe2 → MnMe + CH3⁻", "note": "The methods disagree on the spin of MnMe: the quintet is lower in ωB97M-V, by up to 0.18 eV. The relaxed MnMe is taken as the septet in every method.", "ωB97M-V": 2.78, "PBE0-D3(BJ)": 2.76, "r²SCAN-D4": 2.69, "B2GP-PLYP-D3(BJ)": 2.74, "CCSD(T)": 2.71}, {"member": "e⁻ + FeMe2 → FeMe + CH3⁻", "note": "In the reference determinant of CCSD(T), FeMe is a mixture of spins (⟨S²⟩ is 4.38, against 3.75 for a pure quartet), which makes CCSD(T) and B2GP-PLYP-D3(BJ) less sure.", "ωB97M-V": 2.45, "PBE0-D3(BJ)": 2.64, "r²SCAN-D4": 2.4, "B2GP-PLYP-D3(BJ)": 2.83, "CCSD(T)": 2.7}, {"member": "e⁻ + RuMe2 → RuMe + CH3⁻", "ωB97M-V": 2.25, "PBE0-D3(BJ)": 2.36, "r²SCAN-D4": 2.43, "B2GP-PLYP-D3(BJ)": 2.34, "CCSD(T)": 2.27}, {"member": "e⁻ + OsMe2 → OsMe + CH3⁻", "ωB97M-V": 2.63, "PBE0-D3(BJ)": 2.81, "r²SCAN-D4": 2.84, "B2GP-PLYP-D3(BJ)": 2.75, "CCSD(T)": 2.58}, {"member": "e⁻ + CoMe2 → CoMe + CH3⁻", "note": "In the reference determinant of CCSD(T), CoMe is a mixture of spins (⟨S²⟩ is 2.45, against 2.00 for a pure triplet), which makes CCSD(T) and B2GP-PLYP-D3(BJ) less sure. In B2GP-PLYP-D3(BJ), CoMe slid away from the electronic state that it started in.", "ωB97M-V": 2.04, "PBE0-D3(BJ)": 2.19, "r²SCAN-D4": 2.02, "B2GP-PLYP-D3(BJ)": 2.49, "CCSD(T)": 2.19}, {"member": "e⁻ + RhMe2 → RhMe + CH3⁻", "note": "The singlet of RhMe lies too close to its triplet to be sure of its spin.", "ωB97M-V": 2.27, "PBE0-D3(BJ)": 2.39, "r²SCAN-D4": 2.49, "B2GP-PLYP-D3(BJ)": 2.43, "CCSD(T)": 2.36}, {"member": "e⁻ + IrMe2 → IrMe + CH3⁻", "ωB97M-V": 2.55, "PBE0-D3(BJ)": 2.76, "r²SCAN-D4": 2.73, "B2GP-PLYP-D3(BJ)": 2.68, "CCSD(T)": 2.55}, {"member": "e⁻ + NiMe2 → NiMe + CH3⁻", "note": "The methods disagree on the spin of NiMe2: the singlet is lower in r²SCAN-D4 and B2GP-PLYP-D3(BJ), by up to 0.52 eV. The relaxed NiMe2 is taken as the triplet in every method. In the reference determinant of B2GP-PLYP-D3(BJ), NiMe is a mixture of spins (⟨S²⟩ is 1.45, against 0.75 for a pure doublet), which makes B2GP-PLYP-D3(BJ) less sure.", "ωB97M-V": 1.76, "PBE0-D3(BJ)": 1.93, "r²SCAN-D4": 2.06, "B2GP-PLYP-D3(BJ)": 2.17, "CCSD(T)": 1.77}, {"member": "e⁻ + PdMe2 → PdMe + CH3⁻", "ωB97M-V": 1.96, "PBE0-D3(BJ)": 2.16, "r²SCAN-D4": 2.34, "B2GP-PLYP-D3(BJ)": 2.31, "CCSD(T)": 2.22}, {"member": "e⁻ + PtMe2 → PtMe + CH3⁻", "note": "The spin–orbit shift, which is only rough for a transition metal's ions, is 0.31 eV for this value.", "ωB97M-V": 2.48, "PBE0-D3(BJ)": 2.74, "r²SCAN-D4": 2.94, "B2GP-PLYP-D3(BJ)": 2.82, "CCSD(T)": 2.73}, {"member": "e⁻ + CuMe2 → CuMe + CH3⁻", "note": "The double hybrid lies 0.70 eV outside the other functionals' range for this value. Either side may be wrong, as where one determinant describes a species badly.", "ωB97M-V": 1.15, "PBE0-D3(BJ)": 1.34, "r²SCAN-D4": 1.54, "B2GP-PLYP-D3(BJ)": 0.46, "CCSD(T)": 1.05}, {"member": "e⁻ + AuMe2 → AuMe + CH3⁻", "ωB97M-V": 1.03, "PBE0-D3(BJ)": 1.2, "r²SCAN-D4": 1.28, "B2GP-PLYP-D3(BJ)": 1.09, "CCSD(T)": 0.93}, {"member": "e⁻ + ZnMe2 → ZnMe + CH3⁻", "ωB97M-V": 3.13, "PBE0-D3(BJ)": 3.12, "r²SCAN-D4": 3.07, "B2GP-PLYP-D3(BJ)": 3.13, "CCSD(T)": 3.18}, {"member": "e⁻ + CdMe2 → CdMe + CH3⁻", "ωB97M-V": 2.7, "PBE0-D3(BJ)": 2.66, "r²SCAN-D4": 2.56, "B2GP-PLYP-D3(BJ)": 2.65, "CCSD(T)": 2.62}, {"member": "e⁻ + BMe2 → BMe + CH3⁻", "ωB97M-V": 3.07, "PBE0-D3(BJ)": 3.52, "r²SCAN-D4": 3.56, "B2GP-PLYP-D3(BJ)": 3.28, "CCSD(T)": 2.99}, {"member": "e⁻ + AlMe2 → AlMe + CH3⁻", "ωB97M-V": 1.72, "PBE0-D3(BJ)": 2.05, "r²SCAN-D4": 2.13, "B2GP-PLYP-D3(BJ)": 1.9, "CCSD(T)": 1.76}, {"member": "e⁻ + GaMe2 → GaMe + CH3⁻", "ωB97M-V": 1.31, "PBE0-D3(BJ)": 1.52, "r²SCAN-D4": 1.55, "B2GP-PLYP-D3(BJ)": 1.43, "CCSD(T)": 1.3}, {"member": "e⁻ + InMe2 → InMe + CH3⁻", "ωB97M-V": 1.06, "PBE0-D3(BJ)": 1.19, "r²SCAN-D4": 1.2, "B2GP-PLYP-D3(BJ)": 1.05, "CCSD(T)": 0.97}, {"member": "e⁻ + CMe2 → CMe + CH3⁻", "note": "The methods disagree on the spin of CMe2: the triplet is lower in PBE0-D3(BJ) and r²SCAN-D4, by up to 0.30 eV. The relaxed CMe2 is taken as the singlet in every method.", "ωB97M-V": 3.52, "PBE0-D3(BJ)": 3.57, "r²SCAN-D4": 3.42, "B2GP-PLYP-D3(BJ)": 3.48, "CCSD(T)": 3.43}, {"member": "e⁻ + SiMe2 → SiMe + CH3⁻", "ωB97M-V": 3.17, "PBE0-D3(BJ)": 3.13, "r²SCAN-D4": 3.04, "B2GP-PLYP-D3(BJ)": 3.11, "CCSD(T)": 3.08}, {"member": "e⁻ + GeMe2 → GeMe + CH3⁻", "note": "GeMe2 keeps 1 imaginary mode, of up to 65i cm⁻¹, which pushing the atoms that way didn't remove.", "ωB97M-V": 2.68, "PBE0-D3(BJ)": 2.74, "r²SCAN-D4": 2.66, "B2GP-PLYP-D3(BJ)": 2.73, "CCSD(T)": 2.68}, {"member": "e⁻ + SnMe2 → SnMe + CH3⁻", "ωB97M-V": 2.31, "PBE0-D3(BJ)": 2.37, "r²SCAN-D4": 2.29, "B2GP-PLYP-D3(BJ)": 2.36, "CCSD(T)": 2.31}, {"member": "e⁻ + PbMe2 → PbMe + CH3⁻", "ωB97M-V": 1.83, "PBE0-D3(BJ)": 1.91, "r²SCAN-D4": 1.82, "B2GP-PLYP-D3(BJ)": 1.89, "CCSD(T)": 1.83}, {"member": "e⁻ + PMe2 → PMe + CH3⁻", "ωB97M-V": 2.9, "PBE0-D3(BJ)": 2.95, "r²SCAN-D4": 2.85, "B2GP-PLYP-D3(BJ)": 2.86, "CCSD(T)": 2.78}, {"member": "e⁻ + AsMe2 → AsMe + CH3⁻", "ωB97M-V": 2.51, "PBE0-D3(BJ)": 2.61, "r²SCAN-D4": 2.52, "B2GP-PLYP-D3(BJ)": 2.52, "CCSD(T)": 2.43}, {"member": "e⁻ + SbMe2 → SbMe + CH3⁻", "ωB97M-V": 2.24, "PBE0-D3(BJ)": 2.33, "r²SCAN-D4": 2.23, "B2GP-PLYP-D3(BJ)": 2.26, "CCSD(T)": 2.15}, {"member": "e⁻ + BiMe2 → BiMe + CH3⁻", "ωB97M-V": 1.76, "PBE0-D3(BJ)": 1.85, "r²SCAN-D4": 1.74, "B2GP-PLYP-D3(BJ)": 1.78, "CCSD(T)": 1.65}, {"member": "e⁻ + SeMe2 → SeMe + CH3⁻", "ωB97M-V": 2.54, "PBE0-D3(BJ)": 2.67, "r²SCAN-D4": 2.57, "B2GP-PLYP-D3(BJ)": 2.59, "CCSD(T)": 2.56}, {"member": "e⁻ + TeMe2 → TeMe + CH3⁻", "ωB97M-V": 2.13, "PBE0-D3(BJ)": 2.27, "r²SCAN-D4": 2.15, "B2GP-PLYP-D3(BJ)": 2.19, "CCSD(T)": 2.14}], "agreement": {"margin": 0.05, "all methods": {"on_each_member's_sign": {"agree": 46, "disagree": 0}, "on_each_pair's_order": {"agree": 827, "disagree": 106, "too_close_to_tell": 102}}, "PBE0-D3(BJ) against ωB97M-V": {"on_each_member's_sign": {"agree": 46, "disagree": 0}, "on_each_pair's_order": {"agree": 898, "disagree": 27, "too_close_to_tell": 110}, "mean_difference": 0.108, "mean_absolute_difference_as_percent_of_the_mean_size": 5.8, "mean_absolute_difference_in_changes_between_members_as_percent_of_their_mean_size": 22.1}, "r²SCAN-D4 against ωB97M-V": {"on_each_member's_sign": {"agree": 46, "disagree": 0}, "on_each_pair's_order": {"agree": 875, "disagree": 65, "too_close_to_tell": 95}, "mean_difference": 0.0954, "mean_absolute_difference_as_percent_of_the_mean_size": 6.9, "mean_absolute_difference_in_changes_between_members_as_percent_of_their_mean_size": 33.6}, "B2GP-PLYP-D3(BJ) against ωB97M-V": {"on_each_member's_sign": {"agree": 46, "disagree": 0}, "on_each_pair's_order": {"agree": 903, "disagree": 44, "too_close_to_tell": 88}, "mean_difference": 0.0572, "mean_absolute_difference_as_percent_of_the_mean_size": 5.3, "mean_absolute_difference_in_changes_between_members_as_percent_of_their_mean_size": 26.5}, "CCSD(T) against ωB97M-V": {"on_each_member's_sign": {"agree": 46, "disagree": 0}, "on_each_pair's_order": {"agree": 925, "disagree": 17, "too_close_to_tell": 93}, "mean_difference": -0.0193, "mean_absolute_difference_as_percent_of_the_mean_size": 3.3, "mean_absolute_difference_in_changes_between_members_as_percent_of_their_mean_size": 15.7}}}, {"quantity": "the threshold at 0 K of dissociative ionisation, in eV", "methods_and_checks": ["A threshold is the least energy that an electron has to bring for the parts at rest, with no barrier or resonance calculated, and a negative one means that the step gives out energy. Single points in PySCF, in a triple-zeta basis with diffuse functions (quadruple zeta for CCSD(T)), on ωB97X-D3(BJ) structures, with a shared spin–orbit shift and, unless the value is vertical, zero-point energy. A member may never have been made. Each ion has the lowest form that any start reached. Other isomers weren't searched for, and may lie lower. The check that follows covers only the members that are marked as within it. On 16 measured thresholds of dissociative ionisation (of halomethanes, three hydrides and three carbonyls), ωB97M-V is off by a mean of 0.25 eV (2.1%), which passes the limit of 3% that was set beforehand, as do its trends."], "members": [{"member": "e⁻ + BeMe2 → BeMe⁺ + CH3 + 2 e⁻", "ωB97M-V": 11.77, "PBE0-D3(BJ)": 11.78, "r²SCAN-D4": 11.61, "B2GP-PLYP-D3(BJ)": 11.73, "CCSD(T)": 11.85}, {"member": "e⁻ + MgMe2 → MgMe⁺ + CH3 + 2 e⁻", "ωB97M-V": 9.34, "PBE0-D3(BJ)": 9.26, "r²SCAN-D4": 9.17, "B2GP-PLYP-D3(BJ)": 9.23, "CCSD(T)": 9.33}, {"member": "e⁻ + CaMe2 → CaMe⁺ + CH3 + 2 e⁻", "ωB97M-V": 7.64, "PBE0-D3(BJ)": 7.49, "r²SCAN-D4": 7.34, "B2GP-PLYP-D3(BJ)": 7.52, "CCSD(T)": 7.7}, {"member": "e⁻ + SrMe2 → SrMe⁺ + CH3 + 2 e⁻", "ωB97M-V": 7.16, "PBE0-D3(BJ)": 7.05, "r²SCAN-D4": 6.9, "B2GP-PLYP-D3(BJ)": 7.03, "CCSD(T)": 7.13}, {"member": "e⁻ + BaMe2 → BaMe⁺ + CH3 + 2 e⁻", "ωB97M-V": 6.69, "PBE0-D3(BJ)": 6.63, "r²SCAN-D4": 6.48, "B2GP-PLYP-D3(BJ)": 6.58, "CCSD(T)": 6.67}, {"member": "e⁻ + ScMe2 → ScMe⁺ + CH3 + 2 e⁻", "ωB97M-V": 8.65, "PBE0-D3(BJ)": 8.72, "r²SCAN-D4": 8.63, "B2GP-PLYP-D3(BJ)": 8.76, "CCSD(T)": 8.95}, {"member": "e⁻ + YMe2 → YMe⁺ + CH3 + 2 e⁻", "ωB97M-V": 8.5, "PBE0-D3(BJ)": 8.49, "r²SCAN-D4": 8.43, "B2GP-PLYP-D3(BJ)": 8.4, "CCSD(T)": 8.46}, {"member": "e⁻ + LaMe2 → LaMe⁺ + CH3 + 2 e⁻", "ωB97M-V": 7.86, "PBE0-D3(BJ)": 7.91, "r²SCAN-D4": 7.81, "B2GP-PLYP-D3(BJ)": 7.95, "CCSD(T)": 7.95}, {"member": "e⁻ + LuMe2 → LuMe⁺ + CH3 + 2 e⁻", "ωB97M-V": 8.65, "PBE0-D3(BJ)": 8.57, "r²SCAN-D4": 8.59, "B2GP-PLYP-D3(BJ)": 8.43, "CCSD(T)": 8.52}, {"member": "e⁻ + TiMe2 → TiMe⁺ + CH3 + 2 e⁻", "ωB97M-V": 8.98, "PBE0-D3(BJ)": 9.05, "r²SCAN-D4": 9.13, "B2GP-PLYP-D3(BJ)": 8.97, "CCSD(T)": 9.19}, {"member": "e⁻ + ZrMe2 → ZrMe⁺ + CH3 + 2 e⁻", "note": "The singlet of ZrMe2 lies too close to its triplet to be sure of its spin.", "ωB97M-V": 9.12, "PBE0-D3(BJ)": 9.16, "r²SCAN-D4": 9.09, "B2GP-PLYP-D3(BJ)": 9.06, "CCSD(T)": 9.12}, {"member": "e⁻ + HfMe2 → HfMe⁺ + CH3 + 2 e⁻", "note": "In ωB97M-V, HfMe⁺ is a mixture of spins (⟨S²⟩ is 0.33, against 0.00 for a pure singlet), and no energy is corrected for that.", "ωB97M-V": 9.4, "PBE0-D3(BJ)": 9.41, "r²SCAN-D4": 9.31, "B2GP-PLYP-D3(BJ)": 9.4, "CCSD(T)": 9.51}, {"member": "e⁻ + VMe2 → VMe⁺ + CH3 + 2 e⁻", "note": "VMe⁺ keeps 1 imaginary mode, of up to 370i cm⁻¹, which pushing the atoms that way didn't remove.", "ωB97M-V": 9.14, "PBE0-D3(BJ)": 9.18, "r²SCAN-D4": 9.24, "B2GP-PLYP-D3(BJ)": 9.05, "CCSD(T)": 9.28}, {"member": "e⁻ + NbMe2 → NbMe⁺ + CH3 + 2 e⁻", "ωB97M-V": 9.42, "PBE0-D3(BJ)": 9.49, "r²SCAN-D4": 9.41, "B2GP-PLYP-D3(BJ)": 9.44, "CCSD(T)": 9.52}, {"member": "e⁻ + TaMe2 → TaMe⁺ + CH3 + 2 e⁻", "note": "In the reference determinant of CCSD(T), TaMe2 is a mixture of spins (⟨S²⟩ is 1.10, against 0.75 for a pure doublet), which makes CCSD(T) and B2GP-PLYP-D3(BJ) less sure.", "ωB97M-V": 10.05, "PBE0-D3(BJ)": 9.83, "r²SCAN-D4": 9.81, "B2GP-PLYP-D3(BJ)": 9.9, "CCSD(T)": 9.95}, {"member": "e⁻ + CrMe2 → CrMe⁺ + CH3 + 2 e⁻", "ωB97M-V": 9.22, "PBE0-D3(BJ)": 9.3, "r²SCAN-D4": 9.46, "B2GP-PLYP-D3(BJ)": 9.15, "CCSD(T)": 9.36}, {"member": "e⁻ + MoMe2 → MoMe⁺ + CH3 + 2 e⁻", "ωB97M-V": 9.51, "PBE0-D3(BJ)": 9.63, "r²SCAN-D4": 9.75, "B2GP-PLYP-D3(BJ)": 9.57, "CCSD(T)": 9.66}, {"member": "e⁻ + MnMe2 → MnMe⁺ + CH3 + 2 e⁻", "ωB97M-V": 9.42, "PBE0-D3(BJ)": 9.25, "r²SCAN-D4": 9.13, "B2GP-PLYP-D3(BJ)": 9.28, "CCSD(T)": 9.42}, {"member": "e⁻ + FeMe2 → FeMe⁺ + CH3 + 2 e⁻", "ωB97M-V": 9.71, "PBE0-D3(BJ)": 9.57, "r²SCAN-D4": 9.44, "B2GP-PLYP-D3(BJ)": 9.62, "CCSD(T)": 9.78}, {"member": "e⁻ + RuMe2 → RuMe⁺ + CH3 + 2 e⁻", "note": "The triplet of RuMe⁺ lies too close to its quintet to be sure of its spin.", "ωB97M-V": 9.81, "PBE0-D3(BJ)": 9.74, "r²SCAN-D4": 9.76, "B2GP-PLYP-D3(BJ)": 9.73, "CCSD(T)": 9.75}, {"member": "e⁻ + OsMe2 → OsMe⁺ + CH3 + 2 e⁻", "ωB97M-V": 10.53, "PBE0-D3(BJ)": 10.42, "r²SCAN-D4": 10.5, "B2GP-PLYP-D3(BJ)": 10.53, "CCSD(T)": 10.45}, {"member": "e⁻ + CoMe2 → CoMe⁺ + CH3 + 2 e⁻", "ωB97M-V": 9.72, "PBE0-D3(BJ)": 9.58, "r²SCAN-D4": 9.54, "B2GP-PLYP-D3(BJ)": 9.59, "CCSD(T)": 9.73}, {"member": "e⁻ + RhMe2 → RhMe⁺ + CH3 + 2 e⁻", "note": "In the reference determinant of CCSD(T), RhMe⁺ is a mixture of spins (⟨S²⟩ is 0.96, against 0.75 for a pure doublet), which makes CCSD(T) and B2GP-PLYP-D3(BJ) less sure.", "ωB97M-V": 10.0, "PBE0-D3(BJ)": 10.21, "r²SCAN-D4": 10.34, "B2GP-PLYP-D3(BJ)": 10.39, "CCSD(T)": 10.28}, {"member": "e⁻ + IrMe2 → IrMe⁺ + CH3 + 2 e⁻", "ωB97M-V": 10.9, "PBE0-D3(BJ)": 10.9, "r²SCAN-D4": 10.9, "B2GP-PLYP-D3(BJ)": 10.97, "CCSD(T)": 10.94}, {"member": "e⁻ + NiMe2 → NiMe⁺ + CH3 + 2 e⁻", "note": "The methods disagree on the spin of NiMe2: the singlet is lower in r²SCAN-D4 and B2GP-PLYP-D3(BJ), by up to 0.52 eV. The relaxed NiMe2 is taken as the triplet in every method.", "ωB97M-V": 9.9, "PBE0-D3(BJ)": 9.79, "r²SCAN-D4": 9.91, "B2GP-PLYP-D3(BJ)": 9.77, "CCSD(T)": 9.92}, {"member": "e⁻ + PdMe2 → PdMe⁺ + CH3 + 2 e⁻", "ωB97M-V": 9.84, "PBE0-D3(BJ)": 10.08, "r²SCAN-D4": 10.25, "B2GP-PLYP-D3(BJ)": 10.12, "CCSD(T)": 10.14}, {"member": "e⁻ + PtMe2 → PtMe⁺ + CH3 + 2 e⁻", "note": "In ωB97M-V, PtMe⁺ is a mixture of spins (⟨S²⟩ is 0.34, against 0.00 for a pure singlet), and no energy is corrected for that. The run of PtMe⁺ with spin–orbit coupling didn't converge in its own spin, so its values lack that shift.", "ωB97M-V": 11.54, "PBE0-D3(BJ)": 11.78, "r²SCAN-D4": 11.92, "B2GP-PLYP-D3(BJ)": 11.91, "CCSD(T)": 11.88}, {"member": "e⁻ + CuMe2 → CuMe⁺ + CH3 + 2 e⁻", "note": "The double hybrid lies 0.69 eV outside the other functionals' range for this value. Either side may be wrong, as where one determinant describes a species badly.", "ωB97M-V": 9.79, "PBE0-D3(BJ)": 9.83, "r²SCAN-D4": 10.04, "B2GP-PLYP-D3(BJ)": 9.1, "CCSD(T)": 9.75}, {"member": "e⁻ + AuMe2 → AuMe⁺ + CH3 + 2 e⁻", "ωB97M-V": 10.28, "PBE0-D3(BJ)": 10.45, "r²SCAN-D4": 10.61, "B2GP-PLYP-D3(BJ)": 10.51, "CCSD(T)": 10.46}, {"member": "e⁻ + ZnMe2 → ZnMe⁺ + CH3 + 2 e⁻", "ωB97M-V": 10.43, "PBE0-D3(BJ)": 10.35, "r²SCAN-D4": 10.38, "B2GP-PLYP-D3(BJ)": 10.31, "CCSD(T)": 10.47}, {"member": "e⁻ + CdMe2 → CdMe⁺ + CH3 + 2 e⁻", "ωB97M-V": 9.76, "PBE0-D3(BJ)": 9.65, "r²SCAN-D4": 9.58, "B2GP-PLYP-D3(BJ)": 9.61, "CCSD(T)": 9.72}, {"member": "e⁻ + BMe2 → BMe⁺ + CH3 + 2 e⁻", "ωB97M-V": 11.91, "PBE0-D3(BJ)": 11.98, "r²SCAN-D4": 11.78, "B2GP-PLYP-D3(BJ)": 11.84, "CCSD(T)": 11.91}, {"member": "e⁻ + AlMe2 → AlMe⁺ + CH3 + 2 e⁻", "ωB97M-V": 9.5, "PBE0-D3(BJ)": 9.62, "r²SCAN-D4": 9.56, "B2GP-PLYP-D3(BJ)": 9.53, "CCSD(T)": 9.66}, {"member": "e⁻ + GaMe2 → GaMe⁺ + CH3 + 2 e⁻", "ωB97M-V": 9.18, "PBE0-D3(BJ)": 9.17, "r²SCAN-D4": 9.15, "B2GP-PLYP-D3(BJ)": 9.14, "CCSD(T)": 9.24}, {"member": "e⁻ + InMe2 → InMe⁺ + CH3 + 2 e⁻", "ωB97M-V": 8.52, "PBE0-D3(BJ)": 8.41, "r²SCAN-D4": 8.32, "B2GP-PLYP-D3(BJ)": 8.32, "CCSD(T)": 8.45}, {"member": "e⁻ + CMe2 → CMe⁺ + CH3 + 2 e⁻", "note": "The methods disagree on the spin of CMe2: the triplet is lower in PBE0-D3(BJ) and r²SCAN-D4, by up to 0.30 eV. The relaxed CMe2 is taken as the singlet in every method.", "ωB97M-V": 11.91, "PBE0-D3(BJ)": 12.08, "r²SCAN-D4": 11.93, "B2GP-PLYP-D3(BJ)": 11.93, "CCSD(T)": 11.93}, {"member": "e⁻ + SiMe2 → SiMe⁺ + CH3 + 2 e⁻", "ωB97M-V": 10.01, "PBE0-D3(BJ)": 10.15, "r²SCAN-D4": 10.08, "B2GP-PLYP-D3(BJ)": 10.01, "CCSD(T)": 10.15}, {"member": "e⁻ + GeMe2 → GeMe⁺ + CH3 + 2 e⁻", "note": "GeMe2 keeps 1 imaginary mode, of up to 65i cm⁻¹, which pushing the atoms that way didn't remove.", "ωB97M-V": 9.63, "PBE0-D3(BJ)": 9.68, "r²SCAN-D4": 9.65, "B2GP-PLYP-D3(BJ)": 9.64, "CCSD(T)": 9.74}, {"member": "e⁻ + SnMe2 → SnMe⁺ + CH3 + 2 e⁻", "ωB97M-V": 9.09, "PBE0-D3(BJ)": 9.08, "r²SCAN-D4": 9.03, "B2GP-PLYP-D3(BJ)": 9.04, "CCSD(T)": 9.14}, {"member": "e⁻ + PbMe2 → PbMe⁺ + CH3 + 2 e⁻", "ωB97M-V": 8.62, "PBE0-D3(BJ)": 8.6, "r²SCAN-D4": 8.54, "B2GP-PLYP-D3(BJ)": 8.57, "CCSD(T)": 8.64}, {"member": "e⁻ + PMe2 → PMe⁺ + CH3 + 2 e⁻", "ωB97M-V": 11.62, "PBE0-D3(BJ)": 11.77, "r²SCAN-D4": 11.68, "B2GP-PLYP-D3(BJ)": 11.63, "CCSD(T)": 11.72}, {"member": "e⁻ + AsMe2 → AsMe⁺ + CH3 + 2 e⁻", "ωB97M-V": 11.02, "PBE0-D3(BJ)": 11.14, "r²SCAN-D4": 11.1, "B2GP-PLYP-D3(BJ)": 11.02, "CCSD(T)": 11.09}, {"member": "e⁻ + SbMe2 → SbMe⁺ + CH3 + 2 e⁻", "ωB97M-V": 10.17, "PBE0-D3(BJ)": 10.23, "r²SCAN-D4": 10.18, "B2GP-PLYP-D3(BJ)": 10.11, "CCSD(T)": 10.16}, {"member": "e⁻ + BiMe2 → BiMe⁺ + CH3 + 2 e⁻", "ωB97M-V": 9.22, "PBE0-D3(BJ)": 9.27, "r²SCAN-D4": 9.21, "B2GP-PLYP-D3(BJ)": 9.15, "CCSD(T)": 9.16}, {"member": "e⁻ + SeMe2 → SeMe⁺ + CH3 + 2 e⁻", "ωB97M-V": 11.44, "PBE0-D3(BJ)": 11.41, "r²SCAN-D4": 11.25, "B2GP-PLYP-D3(BJ)": 11.36, "CCSD(T)": 11.48}, {"member": "e⁻ + TeMe2 → TeMe⁺ + CH3 + 2 e⁻", "ωB97M-V": 10.55, "PBE0-D3(BJ)": 10.52, "r²SCAN-D4": 10.33, "B2GP-PLYP-D3(BJ)": 10.44, "CCSD(T)": 10.52}], "agreement": {"margin": 0.05, "all methods": {"on_each_member's_sign": {"agree": 46, "disagree": 0}, "on_each_pair's_order": {"agree": 929, "disagree": 48, "too_close_to_tell": 58}}, "PBE0-D3(BJ) against ωB97M-V": {"on_each_member's_sign": {"agree": 46, "disagree": 0}, "on_each_pair's_order": {"agree": 978, "disagree": 6, "too_close_to_tell": 51}, "mean_difference": 0.0117, "mean_absolute_difference_as_percent_of_the_mean_size": 1.0, "mean_absolute_difference_in_changes_between_members_as_percent_of_their_mean_size": 9.8}, "r²SCAN-D4 against ωB97M-V": {"on_each_member's_sign": {"agree": 46, "disagree": 0}, "on_each_pair's_order": {"agree": 955, "disagree": 30, "too_close_to_tell": 50}, "mean_difference": -0.0189, "mean_absolute_difference_as_percent_of_the_mean_size": 1.4, "mean_absolute_difference_in_changes_between_members_as_percent_of_their_mean_size": 15.4}, "B2GP-PLYP-D3(BJ) against ωB97M-V": {"on_each_member's_sign": {"agree": 46, "disagree": 0}, "on_each_pair's_order": {"agree": 969, "disagree": 19, "too_close_to_tell": 47}, "mean_difference": -0.0387, "mean_absolute_difference_as_percent_of_the_mean_size": 1.2, "mean_absolute_difference_in_changes_between_members_as_percent_of_their_mean_size": 12.0}, "CCSD(T) against ωB97M-V": {"on_each_member's_sign": {"agree": 46, "disagree": 0}, "on_each_pair's_order": {"agree": 974, "disagree": 6, "too_close_to_tell": 55}, "mean_difference": 0.0589, "mean_absolute_difference_as_percent_of_the_mean_size": 0.9, "mean_absolute_difference_in_changes_between_members_as_percent_of_their_mean_size": 9.3}}}, {"quantity": "the threshold at 0 K of dissociative attachment, with the electron on what remains, in eV", "methods_and_checks": ["A threshold is the least energy that an electron has to bring for the parts at rest, with no barrier or resonance calculated, and a negative one means that the step gives out energy. Single points in PySCF, in a triple-zeta basis with diffuse functions (quadruple zeta for CCSD(T)), on ωB97X-D3(BJ) structures, with a shared spin–orbit shift and, unless the value is vertical, zero-point energy. A member may never have been made. Each ion has the lowest form that any start reached. Other isomers weren't searched for, and may lie lower. Thresholds of attachment aren't checked against measurements."], "members": [{"member": "e⁻ + BeMe2 → BeMe⁻ + CH3", "ωB97M-V": 3.49, "PBE0-D3(BJ)": 3.36, "r²SCAN-D4": 3.27, "B2GP-PLYP-D3(BJ)": 3.41, "CCSD(T)": 3.33}, {"member": "e⁻ + MgMe2 → MgMe⁻ + CH3", "ωB97M-V": 1.94, "PBE0-D3(BJ)": 1.75, "r²SCAN-D4": 1.7, "B2GP-PLYP-D3(BJ)": 1.85, "CCSD(T)": 1.81}, {"member": "e⁻ + CaMe2 → CaMe⁻ + CH3", "ωB97M-V": 1.37, "PBE0-D3(BJ)": 1.16, "r²SCAN-D4": 1.17, "B2GP-PLYP-D3(BJ)": 1.17, "CCSD(T)": 1.2}, {"member": "e⁻ + SrMe2 → SrMe⁻ + CH3", "ωB97M-V": 1.21, "PBE0-D3(BJ)": 1.05, "r²SCAN-D4": 1.05, "B2GP-PLYP-D3(BJ)": 1.03, "CCSD(T)": 0.98}, {"member": "e⁻ + BaMe2 → BaMe⁻ + CH3", "ωB97M-V": 1.35, "PBE0-D3(BJ)": 1.24, "r²SCAN-D4": 1.26, "B2GP-PLYP-D3(BJ)": 1.17, "CCSD(T)": 1.13}, {"member": "e⁻ + ScMe2 → ScMe⁻ + CH3", "ωB97M-V": 1.97, "PBE0-D3(BJ)": 1.99, "r²SCAN-D4": 1.96, "B2GP-PLYP-D3(BJ)": 2.02, "CCSD(T)": 1.95}, {"member": "e⁻ + LaMe2 → LaMe⁻ + CH3", "note": "In the reference determinant of B2GP-PLYP-D3(BJ), LaMe⁻ is a mixture of spins (⟨S²⟩ is 0.97, against 0.75 for a pure doublet), which makes B2GP-PLYP-D3(BJ) less sure.", "ωB97M-V": 1.98, "PBE0-D3(BJ)": 1.92, "r²SCAN-D4": 1.78, "B2GP-PLYP-D3(BJ)": 1.97, "CCSD(T)": 1.74}, {"member": "e⁻ + TiMe2 → TiMe⁻ + CH3", "ωB97M-V": 1.97, "PBE0-D3(BJ)": 2.01, "r²SCAN-D4": 2.0, "B2GP-PLYP-D3(BJ)": 1.96, "CCSD(T)": 1.91}, {"member": "e⁻ + ZrMe2 → ZrMe⁻ + CH3", "note": "The singlet of ZrMe2 lies too close to its triplet to be sure of its spin. In the reference determinant of B2GP-PLYP-D3(BJ), ZrMe⁻ is a mixture of spins (⟨S²⟩ is 2.21, against 2.00 for a pure triplet), which makes B2GP-PLYP-D3(BJ) less sure.", "ωB97M-V": 2.3, "PBE0-D3(BJ)": 2.38, "r²SCAN-D4": 2.25, "B2GP-PLYP-D3(BJ)": 2.37, "CCSD(T)": 2.15}, {"member": "e⁻ + HfMe2 → HfMe⁻ + CH3", "ωB97M-V": 3.05, "PBE0-D3(BJ)": 2.85, "r²SCAN-D4": 2.72, "B2GP-PLYP-D3(BJ)": 2.99, "CCSD(T)": 2.93}, {"member": "e⁻ + VMe2 → VMe⁻ + CH3", "ωB97M-V": 1.81, "PBE0-D3(BJ)": 1.87, "r²SCAN-D4": 1.82, "B2GP-PLYP-D3(BJ)": 1.78, "CCSD(T)": 1.76}, {"member": "e⁻ + NbMe2 → NbMe⁻ + CH3", "note": "The methods disagree on the spin of NbMe⁻: the sextet is lower in PBE0-D3(BJ) and r²SCAN-D4, by up to 0.17 eV. The relaxed NbMe⁻ is taken as the quartet in every method. In the reference determinant of B2GP-PLYP-D3(BJ), NbMe⁻ is a mixture of spins (⟨S²⟩ is 4.17, against 3.75 for a pure quartet), which makes B2GP-PLYP-D3(BJ) less sure.", "ωB97M-V": 2.14, "PBE0-D3(BJ)": 2.24, "r²SCAN-D4": 2.12, "B2GP-PLYP-D3(BJ)": 2.23, "CCSD(T)": 2.02}, {"member": "e⁻ + TaMe2 → TaMe⁻ + CH3", "note": "In the reference determinant of CCSD(T), TaMe2 is a mixture of spins (⟨S²⟩ is 1.10, against 0.75 for a pure doublet), which makes CCSD(T) and B2GP-PLYP-D3(BJ) less sure.", "ωB97M-V": 2.56, "PBE0-D3(BJ)": 2.46, "r²SCAN-D4": 2.48, "B2GP-PLYP-D3(BJ)": 2.57, "CCSD(T)": 2.32}, {"member": "e⁻ + CrMe2 → CrMe⁻ + CH3", "note": "In the reference determinant of CCSD(T), CrMe⁻ is a mixture of spins (⟨S²⟩ is 6.49, against 6.00 for a pure quintet), which makes CCSD(T) and B2GP-PLYP-D3(BJ) less sure.", "ωB97M-V": 1.54, "PBE0-D3(BJ)": 1.57, "r²SCAN-D4": 1.56, "B2GP-PLYP-D3(BJ)": 1.51, "CCSD(T)": 1.52}, {"member": "e⁻ + MoMe2 → MoMe⁻ + CH3", "note": "In the reference determinant of B2GP-PLYP-D3(BJ), MoMe⁻ is a mixture of spins (⟨S²⟩ is 6.60, against 6.00 for a pure quintet), which makes B2GP-PLYP-D3(BJ) less sure.", "ωB97M-V": 1.77, "PBE0-D3(BJ)": 1.93, "r²SCAN-D4": 1.85, "B2GP-PLYP-D3(BJ)": 1.87, "CCSD(T)": 1.67}, {"member": "e⁻ + MnMe2 → MnMe⁻ + CH3", "ωB97M-V": 1.84, "PBE0-D3(BJ)": 1.95, "r²SCAN-D4": 1.81, "B2GP-PLYP-D3(BJ)": 1.9, "CCSD(T)": 1.87}, {"member": "e⁻ + FeMe2 → FeMe⁻ + CH3", "ωB97M-V": 1.82, "PBE0-D3(BJ)": 1.79, "r²SCAN-D4": 1.46, "B2GP-PLYP-D3(BJ)": 1.93, "CCSD(T)": 1.84}, {"member": "e⁻ + RuMe2 → RuMe⁻ + CH3", "note": "In ωB97M-V, RuMe⁻ is a mixture of spins (⟨S²⟩ is 2.24, against 2.00 for a pure triplet), and no energy is corrected for that.", "ωB97M-V": 1.61, "PBE0-D3(BJ)": 1.64, "r²SCAN-D4": 1.53, "B2GP-PLYP-D3(BJ)": 1.7, "CCSD(T)": 1.49}, {"member": "e⁻ + OsMe2 → OsMe⁻ + CH3", "note": "The quintet of OsMe⁻ lies too close to its triplet to be sure of its spin. In the reference determinant of B2GP-PLYP-D3(BJ), OsMe⁻ is a mixture of spins (⟨S²⟩ is 2.32, against 2.00 for a pure triplet), which makes B2GP-PLYP-D3(BJ) less sure.", "ωB97M-V": 1.75, "PBE0-D3(BJ)": 1.71, "r²SCAN-D4": 1.63, "B2GP-PLYP-D3(BJ)": 1.75, "CCSD(T)": 1.52}, {"member": "e⁻ + CoMe2 → CoMe⁻ + CH3", "note": "The methods disagree on the spin of CoMe⁻: the doublet is lower in B2GP-PLYP-D3(BJ), by up to 0.17 eV. The relaxed CoMe⁻ is taken as the quartet in every method.", "ωB97M-V": 1.59, "PBE0-D3(BJ)": 1.5, "r²SCAN-D4": 1.23, "B2GP-PLYP-D3(BJ)": 1.72, "CCSD(T)": 1.58}, {"member": "e⁻ + RhMe2 → RhMe⁻ + CH3", "note": "In the reference determinant of CCSD(T), RhMe⁻ is a mixture of spins (⟨S²⟩ is 1.18, against 0.75 for a pure doublet), which makes CCSD(T) and B2GP-PLYP-D3(BJ) less sure.", "ωB97M-V": 1.52, "PBE0-D3(BJ)": 1.52, "r²SCAN-D4": 1.42, "B2GP-PLYP-D3(BJ)": 1.71, "CCSD(T)": 1.45}, {"member": "e⁻ + IrMe2 → IrMe⁻ + CH3", "note": "In the reference determinant of B2GP-PLYP-D3(BJ), IrMe⁻ is a mixture of spins (⟨S²⟩ is 0.98, against 0.75 for a pure doublet), which makes B2GP-PLYP-D3(BJ) less sure.", "ωB97M-V": 1.63, "PBE0-D3(BJ)": 1.61, "r²SCAN-D4": 1.51, "B2GP-PLYP-D3(BJ)": 1.6, "CCSD(T)": 1.39}, {"member": "e⁻ + NiMe2 → NiMe⁻ + CH3", "note": "The methods disagree on the spin of NiMe2: the singlet is lower in r²SCAN-D4 and B2GP-PLYP-D3(BJ), by up to 0.52 eV. The relaxed NiMe2 is taken as the triplet in every method. The methods disagree on the spin of NiMe⁻: the singlet is lower in B2GP-PLYP-D3(BJ), by up to 0.56 eV. The relaxed NiMe⁻ is taken as the triplet in every method.", "ωB97M-V": 1.44, "PBE0-D3(BJ)": 1.38, "r²SCAN-D4": 1.34, "B2GP-PLYP-D3(BJ)": 1.6, "CCSD(T)": 1.41}, {"member": "e⁻ + PdMe2 → PdMe⁻ + CH3", "ωB97M-V": 1.09, "PBE0-D3(BJ)": 1.07, "r²SCAN-D4": 1.01, "B2GP-PLYP-D3(BJ)": 0.99, "CCSD(T)": 1.01}, {"member": "e⁻ + PtMe2 → PtMe⁻ + CH3", "ωB97M-V": 1.32, "PBE0-D3(BJ)": 1.28, "r²SCAN-D4": 1.19, "B2GP-PLYP-D3(BJ)": 1.19, "CCSD(T)": 1.12}, {"member": "e⁻ + CuMe2 → CuMe⁻ + CH3", "note": "The double hybrid lies 0.77 eV outside the other functionals' range for this value. Either side may be wrong, as where one determinant describes a species badly.", "ωB97M-V": 0.89, "PBE0-D3(BJ)": 0.83, "r²SCAN-D4": 0.89, "B2GP-PLYP-D3(BJ)": 0.07, "CCSD(T)": 0.71}, {"member": "e⁻ + AuMe2 → AuMe⁻ + CH3", "ωB97M-V": 0.52, "PBE0-D3(BJ)": 0.51, "r²SCAN-D4": 0.48, "B2GP-PLYP-D3(BJ)": 0.49, "CCSD(T)": 0.38}, {"member": "e⁻ + ZnMe2 → ZnMe⁻ + CH3", "ωB97M-V": 2.37, "PBE0-D3(BJ)": 2.3, "r²SCAN-D4": 2.21, "B2GP-PLYP-D3(BJ)": 2.31, "CCSD(T)": 2.38}, {"member": "e⁻ + CdMe2 → CdMe⁻ + CH3", "ωB97M-V": 1.81, "PBE0-D3(BJ)": 1.71, "r²SCAN-D4": 1.58, "B2GP-PLYP-D3(BJ)": 1.7, "CCSD(T)": 1.69}, {"member": "e⁻ + InMe2 → InMe⁻ + CH3", "ωB97M-V": 1.01, "PBE0-D3(BJ)": 0.9, "r²SCAN-D4": 0.77, "B2GP-PLYP-D3(BJ)": 0.89, "CCSD(T)": 0.87}, {"member": "e⁻ + CMe2 → CMe⁻ + CH3", "note": "The methods disagree on the spin of CMe2: the triplet is lower in PBE0-D3(BJ) and r²SCAN-D4, by up to 0.30 eV. The relaxed CMe2 is taken as the singlet in every method.", "ωB97M-V": 3.12, "PBE0-D3(BJ)": 2.92, "r²SCAN-D4": 2.61, "B2GP-PLYP-D3(BJ)": 2.95, "CCSD(T)": 2.98}, {"member": "e⁻ + SiMe2 → SiMe⁻ + CH3", "ωB97M-V": 2.52, "PBE0-D3(BJ)": 2.16, "r²SCAN-D4": 1.91, "B2GP-PLYP-D3(BJ)": 2.31, "CCSD(T)": 2.3}, {"member": "e⁻ + GeMe2 → GeMe⁻ + CH3", "note": "GeMe2 keeps 1 imaginary mode, of up to 65i cm⁻¹, which pushing the atoms that way didn't remove.", "ωB97M-V": 2.02, "PBE0-D3(BJ)": 1.82, "r²SCAN-D4": 1.56, "B2GP-PLYP-D3(BJ)": 1.94, "CCSD(T)": 1.91}, {"member": "e⁻ + SnMe2 → SnMe⁻ + CH3", "ωB97M-V": 1.54, "PBE0-D3(BJ)": 1.36, "r²SCAN-D4": 1.12, "B2GP-PLYP-D3(BJ)": 1.47, "CCSD(T)": 1.44}, {"member": "e⁻ + PbMe2 → PbMe⁻ + CH3", "ωB97M-V": 1.31, "PBE0-D3(BJ)": 1.16, "r²SCAN-D4": 0.91, "B2GP-PLYP-D3(BJ)": 1.23, "CCSD(T)": 1.21}, {"member": "e⁻ + PMe2 → PMe⁻ + CH3", "ωB97M-V": 2.32, "PBE0-D3(BJ)": 2.34, "r²SCAN-D4": 2.17, "B2GP-PLYP-D3(BJ)": 2.29, "CCSD(T)": 2.24}, {"member": "e⁻ + AsMe2 → AsMe⁻ + CH3", "ωB97M-V": 1.84, "PBE0-D3(BJ)": 1.86, "r²SCAN-D4": 1.7, "B2GP-PLYP-D3(BJ)": 1.82, "CCSD(T)": 1.76}, {"member": "e⁻ + SbMe2 → SbMe⁻ + CH3", "ωB97M-V": 1.29, "PBE0-D3(BJ)": 1.29, "r²SCAN-D4": 1.15, "B2GP-PLYP-D3(BJ)": 1.27, "CCSD(T)": 1.21}, {"member": "e⁻ + BiMe2 → BiMe⁻ + CH3", "ωB97M-V": 0.74, "PBE0-D3(BJ)": 0.76, "r²SCAN-D4": 0.62, "B2GP-PLYP-D3(BJ)": 0.73, "CCSD(T)": 0.67}, {"member": "e⁻ + SeMe2 → SeMe⁻ + CH3", "ωB97M-V": 0.94, "PBE0-D3(BJ)": 0.96, "r²SCAN-D4": 0.78, "B2GP-PLYP-D3(BJ)": 0.89, "CCSD(T)": 0.89}, {"member": "e⁻ + TeMe2 → TeMe⁻ + CH3", "ωB97M-V": 0.57, "PBE0-D3(BJ)": 0.59, "r²SCAN-D4": 0.41, "B2GP-PLYP-D3(BJ)": 0.55, "CCSD(T)": 0.52}], "agreement": {"margin": 0.05, "all methods": {"on_each_member's_sign": {"agree": 41, "disagree": 0}, "on_each_pair's_order": {"agree": 693, "disagree": 63, "too_close_to_tell": 64}}, "PBE0-D3(BJ) against ωB97M-V": {"on_each_member's_sign": {"agree": 41, "disagree": 0}, "on_each_pair's_order": {"agree": 745, "disagree": 14, "too_close_to_tell": 61}, "mean_difference": -0.0529, "mean_absolute_difference_as_percent_of_the_mean_size": 5.1, "mean_absolute_difference_in_changes_between_members_as_percent_of_their_mean_size": 16.4}, "r²SCAN-D4 against ωB97M-V": {"on_each_member's_sign": {"agree": 41, "disagree": 0}, "on_each_pair's_order": {"agree": 723, "disagree": 28, "too_close_to_tell": 69}, "mean_difference": -0.168, "mean_absolute_difference_as_percent_of_the_mean_size": 10.1, "mean_absolute_difference_in_changes_between_members_as_percent_of_their_mean_size": 23.5}, "B2GP-PLYP-D3(BJ) against ωB97M-V": {"on_each_member's_sign": {"agree": 41, "disagree": 0}, "on_each_pair's_order": {"agree": 740, "disagree": 12, "too_close_to_tell": 68}, "mean_difference": -0.048, "mean_absolute_difference_as_percent_of_the_mean_size": 5.8, "mean_absolute_difference_in_changes_between_members_as_percent_of_their_mean_size": 19.8}, "CCSD(T) against ωB97M-V": {"on_each_member's_sign": {"agree": 41, "disagree": 0}, "on_each_pair's_order": {"agree": 745, "disagree": 9, "too_close_to_tell": 66}, "mean_difference": -0.112, "mean_absolute_difference_as_percent_of_the_mean_size": 6.7, "mean_absolute_difference_in_changes_between_members_as_percent_of_their_mean_size": 12.0}}}]}